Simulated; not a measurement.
{"material": "amorphous Si₄₀N₃₅H₂₅ at 2.355 g/cm³", "nominal_atomic_percent": {"H": 25.0, "N": 35.0, "Si": 40.0}, "how_its_cells_were_made": "Learned potentials (NEPs) cooled 6 melts of about 120 atoms (starting temperature 3500 to 4000 K) at 7.7 to 33 K/ps, at the stated density. Of several coolings of each, the amorphous one of lowest energy was annealed by the learned potential PET-MAD. The amorphous ones were 1 from NEP89 and 5 from the NEP fitted to PBEsol. VASP, in r²SCAN+rVV10 without spin, then relaxed each glass's atoms at 0 K. Springs hindered gas molecules from forming while it was hot. The density is an input. So fast a quench leaves far more dangling bonds than a real film has, and the composition may really crystallise or unmix.", "cell": "Number 6 of 6. One cell's values scatter about the glass's.", "atoms_in_the_cell": {"H": 30, "N": 42, "Si": 48}, "structure": {"method": "A learned potential's quench, last relaxed in r²SCAN+rVV10 by our DFT code.", "cubic_cell_side_angstrom": 11.151, "positions_angstrom": {"H": [[1.77, 8.48, 7.45], [9.61, 8.18, 3.85], [1.38, 2.09, 5.17], [1.2, 3.98, 8.26], [4.25, 1.39, 10.0], [7.26, 6.93, 10.91], [10.53, 4.7, 6.81], [0.52, 8.41, 1.92], [11.11, 0.43, 5.33], [9.64, 6.84, 2.13], [10.38, 3.32, 8.95], [9.47, 5.68, 10.3], [3.63, 1.05, 5.69], [8.33, 4.61, 10.56], [3.15, 9.1, 5.5], [3.65, 9.51, 1.95], [3.52, 8.0, 1.18], [8.53, 8.58, 1.24], [0.07, 9.52, 6.65], [2.07, 10.56, 6.97], [0.15, 0.91, 8.0], [9.78, 3.53, 0.14], [5.1, 7.71, 3.35], [1.93, 7.38, 5.19], [0.25, 9.67, 3.95], [4.25, 10.22, 10.77], [5.84, 8.83, 0.23], [9.38, 8.71, 8.48], [8.28, 6.38, 8.98], [6.85, 6.91, 1.86]], "N": [[8.12, 4.33, 6.34], [3.59, 3.15, 0.93], [10.71, 10.89, 1.6], [7.32, 9.99, 7.05], [8.56, 10.49, 3.2], [11.07, 1.36, 10.51], [1.37, 4.8, 5.24], [4.05, 5.78, 4.86], [5.64, 8.18, 5.8], [1.03, 2.04, 2.06], [5.29, 4.84, 2.36], [10.23, 3.12, 4.62], [6.4, 8.19, 8.85], [3.16, 3.29, 6.71], [0.32, 9.92, 9.54], [7.83, 11.09, 0.89], [7.82, 2.05, 10.44], [5.87, 4.12, 10.66], [6.35, 10.93, 9.52], [6.83, 6.06, 4.34], [9.35, 2.09, 2.2], [2.03, 10.95, 0.32], [0.25, 7.0, 8.98], [4.71, 6.63, 10.46], [11.02, 4.6, 2.29], [1.03, 3.86, 10.91], [6.45, 2.51, 1.66], [7.98, 1.59, 6.61], [7.92, 7.12, 6.59], [2.57, 6.09, 7.43], [8.19, 4.7, 2.32], [9.68, 5.76, 4.57], [2.39, 5.74, 0.56], [9.03, 0.05, 8.96], [3.49, 4.36, 9.42], [6.02, 5.47, 8.15], [4.58, 10.08, 7.41], [3.44, 0.83, 2.63], [7.51, 2.66, 4.13], [3.05, 3.4, 3.68], [5.11, 10.25, 4.24], [2.48, 8.19, 9.94]], "Si": [[6.11, 9.79, 8.25], [5.0, 0.63, 3.44], [7.44, 3.58, 10.01], [3.87, 1.7, 7.05], [5.07, 0.3, 10.58], [0.65, 0.79, 0.78], [10.79, 2.9, 2.83], [0.7, 5.24, 0.81], [10.33, 10.49, 5.97], [6.79, 5.66, 2.64], [7.69, 9.55, 2.0], [8.99, 9.38, 4.45], [1.82, 7.37, 8.43], [3.22, 7.16, 0.02], [10.78, 3.05, 10.36], [8.58, 2.83, 5.44], [4.55, 9.52, 5.74], [8.17, 5.83, 5.47], [8.56, 0.07, 7.25], [5.38, 6.89, 4.75], [6.19, 2.13, 6.83], [2.64, 10.59, 1.94], [5.46, 9.28, 2.73], [9.65, 5.54, 2.83], [6.07, 7.69, 10.47], [5.83, 2.55, 4.59], [2.75, 2.39, 2.31], [0.57, 9.78, 2.52], [3.09, 10.86, 8.02], [10.59, 6.61, 10.55], [7.02, 4.03, 7.74], [7.35, 8.65, 5.94], [2.22, 3.29, 5.21], [7.83, 0.48, 10.14], [2.57, 4.41, 7.96], [2.02, 9.91, 10.0], [2.7, 4.16, 10.96], [10.71, 0.29, 9.21], [5.03, 5.17, 9.59], [10.52, 8.48, 9.38], [6.25, 0.8, 1.37], [7.16, 6.81, 8.13], [2.47, 6.1, 5.67], [5.29, 3.65, 1.05], [9.21, 0.39, 2.02], [4.5, 4.34, 3.86], [7.89, 3.0, 2.51], [10.79, 4.65, 5.37]]}}, "density": {"method": "It's an input.", "g_per_cm3": 2.35}, "pressure": {"method": "The static pressure at that density, in r²SCAN+rVV10 by our DFT code.", "known_error": "It was within 1.5 GPa of VASP's in 19 films. It depends on the quench, and isn't a prediction of a deposited film's stress.", "gpa": -1.0}, "thermal_conductivity": {"method": "Calculated by the harmonic theory of Allen and Feldman, in r²SCAN+rVV10 without spin, by our plane-wave PAW DFT code. That relaxed the cell's atoms again at its volume, to 0.003 eV/Å, and found its force constants by perturbation theory, at 500 eV and the k-point (¼, ¼, ¼). They were interpolated to 4×4×4 wavevectors, with the long-ranged forces of the Born charges. A mode's diffusivity sums its couplings to the others by the heat flux, and we gave that sum's delta function a Gaussian's standard deviation of 1.7 meV, which is four spacings of the lower half of the modes. The modes have Bose–Einstein statistics, and the structure is frozen at every temperature. Anharmonicity, the long free paths of sound waves, any electrons' heat and a film's interfaces are left out.", "known_error": "It failed its check, and can read far too low. For 17 films of silicon nitride, silicon and carbon at room temperature, it gave a median 0.7 of the measured value, and 0.4 to 1.0 for eight in ten. It told them apart no better than one constant does. Hydrogenated silicon came out at a third of the measured value, and a bulk diamond-like carbon at under a tenth. Three carbon films read 0.8 to 1.5 at room temperature, and 0.4 to 0.9 at 100 K.", "at_300_k_w_per_m_k": 0.846, "along_x_y_and_z_at_300_k_w_per_m_k": [0.877, 0.845, 0.817], "by_temperature_w_per_m_k": {"100 K": 0.362, "150 K": 0.54, "200 K": 0.672, "250 K": 0.771, "300 K": 0.846, "400 K": 0.948, "500 K": 1.01, "600 K": 1.05}}, "dielectric_response": {"method": "Perturbation theory in r²SCAN+rVV10 by our DFT code, on a shifted 2×2×2 mesh, with the ions' part from the harmonic modes at Γ. One soft mode can dominate that part in a cell.", "known_error": "These weren't checked against measurements, and defect levels in a quenched cell's gap can inflate them. In 16 cells the electronic constant was a median 7% above that of a method in VASP, and the static one 11%.", "electronic_dielectric_constant": 4.71, "static_dielectric_constant": 7.98, "mean_born_charges_e": {"H": -0.46, "N": -2.55, "Si": 2.51}}, "run_times": ["r²SCAN+rVV10 relaxation, perturbation theory with a field and Allen–Feldman sums in our DFT code (120 atoms): 724 s on 16 vCPUs (AMD EPYC)."]}